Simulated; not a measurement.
{"film": "amorphous In–Ga–Zn oxide (In:Ga:Zn = 5:1:3)", "defect": "an oxygen vacancy", "series": "Oxygen vacancies in amorphous In–Ga–Zn oxide (In:Ga:Zn = 5:1:3), from site to site", "method": "Plane-wave PAW DFT in our DFT code, at the one k-point (¼, ¼, ¼) and at the film's own fixed lattice. r²SCAN found the structures, with the middle of a smooth cutoff at 330 eV in the searches and then at 540 eV. HSE06, DD-PBE0 and HISS are single points at those structures, at 510 eV. DD-PBE0 has 1/ε∞ = 0.255 of exact exchange, by the film's calculated ε∞, and HISS is a double range-separated hybrid. An even number of electrons was relaxed without spin, and then tested for a lower magnetic state in r²SCAN, but in the hybrids only at saddles with a narrow gap. \"HSE06, relaxed\" is no single point, but has each structure converged again in HSE06. At each charge DFT relaxed starting structures about the site, and for a full shell that stayed there a learned potential proposed more. The lowest form at the site was taken, which needn't be the lowest in the cell. Where hops were searched, it then settled, step by step, into any lower minimum that it reaches with its electrons kept, either over less than 0.2 eV or, if that minimum is no hop away, by a way no higher than its lowest hop. Values are for the settled form unless they say otherwise. A vacancy lies at that O site of the perfect film which is left over when all O are matched to those by the least movement, so it can move while trapped electrons stay on some of the same metals. An ionised one often settles at another site, and its main level then includes that move. Annealing, which wasn't done, would let an ionised one find lower sites and the glass close up further about it, and so raise its levels. A formation energy has the Fermi level at the conduction edge, counts O from ½O₂ and H from ½H₂ at rest, and has Kumagai and Oba's correction for a charge's images. A level (q/q′) is the Fermi level at which those charges tie. Levels are counted from the same method's conduction edge in the perfect cell, with its atoms at rest, so a negative one is in the gap and a positive one in the band. That edge is at Γ, from a 2×2×2 mesh. Electrons that spread over more than a quarter of the atoms are the band's, and give no value. Atoms' shares and charges, lengths and harmonic wavenumbers are r²SCAN's. A free energy adds the ideal gas and three modes for each atom that comes or goes, and no other change in the film's vibrations or edges. To see whether the glass itself had relaxed, each full shell's form was undone, with any missing O put back in the best of up to 25 holes. A form one hop away wasn't, and may include such a gain. It's the end of one of the lowest few hops, and others may end lower. In, Ga and Zn count as bonded to O within 2.65, 2.35 and 2.5 Å, and to H within 2.45, 2.2 and 2.25. A bond to O is broken or made if it passes that by 0.15 Å on both sides. Coordinates are in Å from the O, the vacant site, the H or the middle of two H.", "film's_making": "The film is modelled by 6 cubic, periodic and stoichiometric cells of 168 atoms, with no surface and no hydrogen of their own. A learned potential cooled each from a melt, at 10 K/ps from 1,900 to 700 K, at no pressure. 2 more of this film's cells were dropped for beginning to crystallise. r²SCAN relaxed the cells to zero pressure, though a cube keeps a shear stress of about 1 GPa, and aged them: it put a vacancy (neutral, and +2) or a proton at each O, or a hydride beside each metal atom, relaxed, undid that and relaxed again, and kept any form that was over 0.04 eV lower with no O–O or metal–metal bond. A wider search can still find lower ones. A sputtered or ALD film isn't made so, and its structure may differ.", "known_errors": "At 34 sites r²SCAN's search was repeated with twice the effort and another seed. Of their 60 forms, 49 kept their energy within 0.05 eV. Seven came out lower, by up to 0.4 eV (about 30% of r²SCAN's gap), and four higher, by up to 0.75. Forms in five compositions were relaxed again in cells eight times as large, in r²SCAN at the lower cutoff and with no new search. Some bare vacancies then gave their electrons to the band, and fell by 0.4 to 1.5 eV (30% of r²SCAN's gap or more), so the small cell can hold forms that a film wouldn't. They were all three neutral ones whose filled level lay within 0.3 eV of the conduction edge, three of 13 from there to 0.7, and seven of nine at +1 within 0.6, but none of 13 deeper forms. With electrons kept at the defect, 39 levels moved by 0.05 eV (root mean square; 4% of that gap), and 81 formation energies by 0.06, but 20 others, in which more than five atoms move over 0.5 Å, by 0.18 (15%). At the same structures, 16 r²SCAN levels differed in VASP by 0.04 eV, and 40 formation energies by 0.07 (root mean squares; 3 and 5% of the gap). From each method's conduction edge, 29 levels lay on average 0.57 eV higher in r²SCAN than in the RPA with G₀W₀'s edge, and 0.40 higher in HSE06 (19 and 14% of G₀W₀'s gap). DD-PBE0's and HISS's differed from the RPA's by 2 and 5% of it (root mean squares), though their gaps are 17% wider. Where the ionised vacancy barely stays at its site, how far it settles depends on the search. ", "lab_check": "We found no measured thermodynamic level or formation energy of this defect in an amorphous film, so those and their trends with composition are unchecked. In crystalline ZnO, each method makes the vacancy deep, with no stable +1 charge, as is observed. Its filled level's depth there was 32% (1.0 eV) less than its absorption peak's energy in HSE06, which misses our bar of 0.8 eV, and 9 to 11% less in DD-PBE0 and HISS. With no bar set, 53 neutral vacancies' filled levels in amorphous InGaZnO₄ were compared with the mean optical depths of states in two sorts of transistor, which were put down to vacancies only by comparison with DFT. On average HSE06's were 17 and 31% too shallow, DD-PBE0's 36 and 13% too deep, and HISS's within 15%. HSE06's gap of amorphous InGaZnO₄ is 21% under measured ones, and DD-PBE0's and HISS's are 8 to 9% over.", "cell": {"atoms": "In40 Ga8 Zn24 O96", "side_Å": 12.89, "film's_density_g/cm³": 6.31}, "site": "cell 6, site 130 (In3Zn), an O that was chosen at random, apart from its cell's others", "that_O_in_the_perfect_film": {"its_metals_(and_how_many_O_each_has)": "In at 2.12 Å (6 O), In at 2.24 Å (6 O), In at 2.24 Å (6 O), Zn at 2.48 Å (5 O)", "Bader_charge_e": -1.29, "electron's_potential_energy_over_the_mean_at_O_eV": 0.18, "atoms_within_3.5_Å_xyz": "O 0.00 0.00 0.00; In -0.60 -0.16 -2.03; In 2.21 0.25 0.24; In -1.61 1.35 0.78; Zn 0.28 -0.84 2.31; Zn -1.92 -1.68 0.80; O -1.67 -0.26 2.13; O 2.16 -1.84 -0.65; O -2.44 1.00 -1.30; O 0.40 1.75 -2.36; O 1.69 0.57 2.39; O 1.14 -2.55 1.65; O 2.04 2.54 0.35; O -1.17 3.22 -0.19"}, "cell's_gap_eV": {"r²SCAN": 1.07, "HSE06": 2.14, "DD-PBE0": 2.88, "HISS": 3.07, "HSE06, relaxed": 2.16}, "calculated_static_permittivity_in_the_correction": 14.3, "charges": [{"charge": "+2", "starting_structures": "21, of which 21 went to another place or bonding", "has_settled_at_another_O_site": {"its_metals_(and_how_many_O_each_has)": "Zn at 1.96 Å (4 O), Zn at 2.04 Å (5 O), Zn at 2.10 Å (4 O), In at 2.11 Å (6 O)", "Bader_charge_e": -1.28, "electron's_potential_energy_over_the_mean_at_O_eV": 0.04}, "from_the_chosen_site_Å": 2.72, "film's_change": {"furthest_move": "O by 2.03 Å", "move_over_0.5_Å": "2 O and 1 In", "bonds_broken": "1 In–O and 1 Zn–O", "bonds_made": "2 In–O"}, "atoms_within_3.5_Å_xyz": "O 1.07 -0.05 -1.72; Zn -0.15 -1.52 -1.52; In -0.12 1.67 -1.37; O 1.34 -0.67 1.70; Zn 2.19 -0.61 -0.08; Zn -0.43 -0.44 2.25; O -1.93 -0.47 -1.46; O 0.91 2.67 0.17; In -2.77 0.43 0.38; O -2.15 -0.98 1.76; O -1.12 -2.76 -0.40; O -2.16 2.14 -0.92; O -0.62 1.42 2.88", "formation_energy_eV": {"r²SCAN": 1.64, "HSE06": 1.67, "DD-PBE0": 2.33, "HISS": 2.62, "HSE06, relaxed": 1.73}, "of_which_the_images'_correction_in_r²SCAN_eV": 0.37, "formation_energy_at_the_chosen_site,_before_it_settles_eV": {"r²SCAN": 3.31, "HSE06": 3.33, "DD-PBE0": 3.99, "HISS": 4.34, "HSE06, relaxed": 3.33}, "to_add_for_a_free_energy_eV": {"for its O, against 0.2 bar of O₂": {"100 °C": -0.37}}}, {"charge": "+1", "starting_structures": "2, of which 1 gave electrons to the conduction band", "trapped_electrons": {"of_the_highest_filled_level": "In with 4 O has 29% (and gains 0.45 e), In with 5 O has 5% (and gains 0.10 e)", "closest_of_those_metals": "In–In at 3.65 Å, against 3.48 in the perfect film"}, "has_settled_at_another_O_site": {"its_metals_(and_how_many_O_each_has)": "In at 2.09 Å (5 O), In at 2.19 Å (5 O), In at 2.27 Å (6 O), In at 2.29 Å (6 O)", "Bader_charge_e": -1.28, "electron's_potential_energy_over_the_mean_at_O_eV": -0.12}, "from_the_chosen_site_Å": 2.94, "film's_change": {"furthest_move": "O by 2.42 Å", "move_over_0.5_Å": "2 O", "bonds_broken": "3 In–O", "bonds_made": "3 In–O and 1 Zn–O"}, "trapped_electrons'_Kohn–Sham_level_eV": {"r²SCAN": -0.29, "HSE06": -0.72, "DD-PBE0": -1.39, "HISS": -1.21, "HSE06, relaxed": -0.73}, "formation_energy_eV": {"r²SCAN": 3.36, "HSE06": 3.27, "DD-PBE0": 3.62, "HISS": 4.0, "HSE06, relaxed": 3.31}, "of_which_the_images'_correction_in_r²SCAN_eV": 0.11}, {"charge": "0", "starting_structures": "78, of which 70 gave electrons to the conduction band and 5 went to another place or bonding", "no_form": "Its lowest form was no true minimum, and gives its electrons to the conduction band."}], "notes": ["At charge +1, in r²SCAN, the highest filled level lies over the conduction edge or within 0.6 eV of it, so in a larger cell the band may take its electrons."], "note_on_the_runs": "A run of rough relaxations has up to four, with the time of all and the steps of the longest.", "run_times": ["rough r²SCAN relaxations of a search, in our DFT code, 23 runs (167 to 168 atoms): 57 to 873 s each on 8 vCPUs (AMD EPYC, Intel Xeon).", "rough r²SCAN relaxations of a search, in our DFT code, 16 runs (167 to 168 atoms): 147 to 1,726 s each on 4 vCPUs (AMD EPYC, Intel Xeon).", "relaxations with a learned potential, and not DFT (167 atoms): 6 s on one shared H100.", "r²SCAN relaxation and single point, in our DFT code, 7 runs (167 to 168 atoms): 219 to 965 s each on 8 vCPUs (AMD EPYC, Intel Xeon).", "single points in HSE06, DD-PBE0, HISS, with the search for lower states, in our DFT code, 4 runs (167 to 168 atoms): 46 to 130 s each on one H200.", "HSE06 relaxation and single point, in our DFT code, 4 runs (167 to 168 atoms): 21 to 53 s each on one H200.", "single points in HSE06, DD-PBE0, HISS, with the search for lower states, in our DFT code (167 atoms): 42 s on one H100.", "HSE06 relaxation and single point, in our DFT code (167 atoms): 24 s on one H100.", "the molecule O₂ in each method, in our DFT code (2 atoms): 43 s on one H200.", "r²SCAN force constants by finite differences, in our DFT code (168 atoms): 275 s on 8 vCPUs (AMD EPYC).", "single points in r²SCAN, HSE06, DD-PBE0, HISS, with the search for lower states, in our DFT code (168 atoms): 125 s on one H200.", "single points in HSE06, with the search for lower states, in our DFT code (168 atoms): 42 s on one H200."]}